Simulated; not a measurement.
{"formula": "Ba6Ag5Au", "space_group": "Cmmm", "property": "Bader charges", "method": {"name": "r²SCAN, with Bader's analysis of the density", "program": "our DFT code", "known_error": "In our tests on over 100 crystals, our DFT code's and VASP's mean charges of an element differed by 0.01 e in the median, and by about 0.3 e at most, in perchlorates, where our DFT code's match a calculation with all the electrons."}, "notes": ["A Bader charge is not an oxidation state: in a salt it's usually smaller, and in an alloy it also counts how the atoms share the space.", "Our own script averages the atoms' charges, and gives any maximum of the density on a bond between two like atoms of a non-metal or metalloid to those atoms.", "Electrons between the atoms, as in an electride, count as an atom's unless the density has a maximum there.", "The values leave out spin–orbit coupling."], "values": {"mean_charges_e": {"Ba": 1.15, "Ag": -1.1, "Au": -1.39}, "mean_basin_volumes_Å3": {"Ba": 29.6, "Ag": 37.1, "Au": 39.0}}, "structure": {"cell": {"a": 5.739, "b": 17.273, "c": 8.118}, "sites": [["Ba", "4k", 0, 0, 0.2566], ["Ba", "8n", 0, 0.3363, 0.2518], ["Ag", "2b", 0.5, 0, 0], ["Ag", "4i", 0, 0.1664, 0], ["Ag", "4j", 0, 0.1716, 0.5], ["Au", "2c", 0.5, 0, 0.5]], "relaxed_in": "r²SCAN", "starting_structure": "a calculated one from the Alexandria database"}, "ground_state": {"method": "r²SCAN", "program": "our DFT code", "energy_above_hull_meV_per_atom": 37, "magnetic_order": "none"}, "run_times": {"this_property": ["Our DFT code, r²SCAN single point with Bader charges (12 atoms, 216 k-points): 14 s on 16 vCPUs (AMD EPYC)."]}}